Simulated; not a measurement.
{"formula": "SiAs2", "space_group": "Pa-3", "property": "relaxed structure and ground state", "method": {"name": "B3LYP", "program": "dft", "in_general": "The crystal is relaxed with density functional theory in a plane-wave PAW code, using B3LYP, a hybrid functional that was fitted to molecules, with a fifth of exact exchange, with spin. DFT starts from a learned potential's guess (PET-MAD or PET-OMat) where that lies near the starting structure, and from the starting structure too where the guess goes far. A few collinear magnetic orders are tried wherever a moment survives, and the relaxation keeps the starting symmetry unless such an order lowers it. All this is at 0 K, for perfectly ordered crystals, without zero-point energy, spin–orbit coupling, a Hubbard U or long-range dispersion forces. Here r²SCAN relaxes each crystal first and searches its magnetic orders. B3LYP then relaxes it again on a coarser k-mesh, and its energy is corrected to the usual mesh by the change that r²SCAN shows between the two. In HSE06, where we tested it, that leaves an error of about 2 meV per atom in an insulator, and up to 20 in a metal. Where both functionals give a crystal no moments and a gap of over 0.15 eV, and r²SCAN shows that the coarser mesh displaces its structure, that is corrected in the same way."}, "notes": ["B3LYP began from r²SCAN's result, and ran on a coarser k-mesh. Its energy is corrected to the usual mesh by the change that r²SCAN shows between the two, which in a metal leaves it uncertain by 5 to 20 meV per atom."], "structure": {"cell": {"a": 6.149}, "sites": [["Si", "4a", 0, 0, 0], ["As", "8c", 0.3863, 0.3863, 0.3863]], "relaxed_in": "B3LYP", "starting_structure": "a calculated one from the Materials Project", "before_relaxation": {"space_group": "Pa-3", "cell": {"a": 6.104}, "sites": [["Si", "4a", 0, 0, 0], ["As", "8c", 0.3843, 0.3843, 0.3843]]}}, "values": {"volume_Å3_per_atom": 19.38, "density_g_per_cm3": 5.08, "formation_energy_eV_per_atom": 0.238, "band_gap_eV": 0.0, "magnetic_order": "none"}, "notes_on_the_results": {"notes": ["Relaxed SiAs₂: space group Pa-3, 12 atoms in the primitive cell, 19.38 Å³ per atom, 5.08 g/cm³", "Neighbours: Si has 6 As at 2.57 Å [SiAs₆ octahedron, angles 86 to 94°]. As has 1 As at 2.42 Å and 3 Si at 2.57 Å.", "Formation energy: 0.238 eV per atom, from Si (space group Fd-3m) and grey As (space group R-3m).", "Magnetism: no moments.", "r²SCAN had relaxed the crystal to 18.50 Å³ per atom.", "Band gap (B3LYP): none, so it is a metal."]}, "run_times": {"this_calculation": ["r²SCAN single point, 6 runs (12 atoms): from 4 s (54 k-points) to 17 s (432 k-points) on 4 vCPUs (AMD EPYC), summing to 54 s.", "r²SCAN relaxation (12 atoms, 250 k-points, 5 steps): 6 s on 16 vCPUs (AMD EPYC).", "B3LYP relaxation (12 atoms, 54 k-points, 3 steps): 2.1 min on 16 vCPUs (Intel Xeon).", "Together these used 40 vCPU-minutes."]}}